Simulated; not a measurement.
{"formula": "PrRu4P12", "space_group": "Im-3", "property": "the elastic constants, and the bulk, shear and Young's moduli, in a hybrid", "method": {"name": "small strains in a hybrid, starting from the crystal as relaxed in r²SCAN0", "program": "dft", "run_in": "r²SCAN0", "in_general": "The crystal is strained slightly along each independent direction, in the hybrid that relaxed it and its own magnetic order. Each cell's atoms are relaxed on a coarse k-mesh, and r²SCAN's change of stress on a fine one corrects for that, except in a magnetic or correlated insulator, or where a strain nearly closes r²SCAN's gap. The moduli are Hill's means at 0 K. The DFT code relaxes the crystal and each strained cell's atoms, and gives the stresses. Our own scripts combine them and fit the constants.", "caveats": ["Those differ slightly, which adds to the error of any difference between the runs, and can by itself fail a check.", "Our PAW files hold the 4f electrons of Pr in the core, as those of a trivalent ion, so its 4f moments and levels are left out unless a method treats that shell by name."]}, "caution": "Some of these results are doubtful; see the notes after them.", "values": {"bulk_modulus_in_GPa": 192, "shear_modulus_in_GPa": 121, "Young's_modulus_in_GPa": 300}, "structure": {"cell": {"a": 8.016}, "sites": [["Pr", "2a", 0, 0, 0], ["Ru", "8c", 0.25, 0.25, 0.25], ["P", "24g", 0, 0.1434, 0.359]], "relaxed_in": "r²SCAN0", "starting_structure": "a calculated one from the Materials Project"}, "notes_on_the_results": {"notes": ["The DFT code strained the relaxed crystal in r²SCAN0. Its largest moment is 0.02 μB. Its stresses are corrected for a coarse k-mesh by runs of r²SCAN. r²SCAN has next to no gap there, so a second coarse mesh checks that correction. With unscreened exchange a metal's shear constants may be further off.", "Elastic constants in GPa (atoms relaxed under strains of about 2%): C₁₁ = 346, C₁₂ = 115, C₄₄ = 125.", "A polycrystal, by Hill's mean: bulk modulus 192 GPa, shear modulus 121 GPa, Young's modulus 300 GPa, Poisson's ratio 0.24.", "With 64 k-points on the coarse mesh in place of 32, the bulk and shear moduli are 192 and 120 GPa, and single strains' stiffnesses move by up to 4%.", "Held at r²SCAN0's lattice and not its own, and with its atoms relaxed, r²SCAN gives a bulk modulus of 194 GPa and a shear modulus of 115 GPa."], "on_the_method": {"caveats": ["The DFT code strained the relaxed crystal in r²SCAN0. Its largest moment is 0.02 μB. Its stresses are corrected for a coarse k-mesh by runs of r²SCAN.", "r²SCAN has next to no gap there, so a second coarse mesh checks that correction. With unscreened exchange a metal's shear constants may be further off.", "With 64 k-points on the coarse mesh in place of 32, the bulk and shear moduli are 192 and 120 GPa, and single strains' stiffnesses move by up to 4%."]}}, "run_times": {"this_calculation": ["r²SCAN relaxation in a fixed cell for the elastic constants, 3 runs (17 atoms, 9×9×9 k-mesh, spin-polarised): from 35 s (3 steps) to 7.1 min (4 steps) on 16 vCPUs, summing to 13 min.", "r²SCAN0 relaxation in a fixed cell for the elastic constants, 3 runs (17 atoms, 32 k-points, spin-polarised): from 4.5 min (3 steps) to 8.8 min (4 steps) on 16 vCPUs (AMD EPYC), summing to 21 min.", "r²SCAN single point for the elastic constants, 5 runs (17 atoms): from 10 s (32 k-points) to 13 s (4×4×4 k-mesh) on 4 vCPUs (Intel Xeon), summing to 58 s.", "r²SCAN single point for the elastic constants, 3 runs (17 atoms, 9×9×9 k-mesh): from 18 s to 29 s on 16 vCPUs (AMD EPYC), summing to 68 s.", "r²SCAN0 single point for the elastic constants, 2 runs (17 atoms, 4×4×4 k-mesh): 1.8 to 2.6 min each on 16 vCPUs (AMD EPYC).", "Together these used 11 vCPU-hours."]}}